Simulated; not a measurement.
{"formula": "GdAu2In", "space_group": "Fm-3m", "property": "magnetic ground state among collinear orders", "method": {"name": "r²SCAN", "program": "dft", "known_error": "On compounds whose moments are Gd's in our tests, it told rightly whether a magnet has a net moment or is an antiferromagnet in 74 of 88, and gave a net moment to 14 of the 68 antiferromagnets. Its competing phases and elements may have used one too. Put on one zero, their energies agreed within 0.13 meV per atom in nine of ten, but about one magnetic run in fifty ended in another state."}, "notes": ["The moments are spins alone, and a site's is that within a sphere whose radius is about 0.4 of its atom's shortest bond.", "The values with spin–orbit coupling rest on a further run, with no atom moved and the spins started along c. All the others leave it out.", "r²SCAN can choose the wrong magnetic order in a metal."], "caution": "Some of these results are doubtful; see the notes after them.", "values": {"magnetic_order": "antiferromagnetic", "kind_of_order_is_decided_in_this_method": false, "net_moment_μB_per_formula_unit": 0.0, "site_moments_μB": {"Gd": [7.08, -7.08]}, "with_spin_orbit": {"sizes_of_spin_moments_μB": {"Gd": 7.05}}, "without_it_on_the_same_k_points": {"sizes_of_spin_moments_μB": {"Gd": 7.08}}, "list_of_orders": [{"order": "spins opposed in 2/3 of the Gd–Gd pairs at 4.95 Å and 1/3 at 7.00 Å", "energy_meV_per_magnetic_atom": -5.2}, {"order": "the ground state's order (spins opposed in half of the Gd–Gd pairs at 4.95 Å and all at 7.00 Å)", "energy_meV_per_magnetic_atom": -4.7}, {"order": "spins opposed in 2/3 of the Gd–Gd pairs at 4.95 Å and none at 7.00 Å", "energy_meV_per_magnetic_atom": -0.2}, {"order": "parallel spins", "energy_meV_per_magnetic_atom": 0}]}, "structure": {"cell": {"a": 6.996}, "sites": [["Gd", "4a", 0, 0, 0], ["Au", "8c", 0.25, 0.25, 0.25], ["In", "4b", 0.5, 0.5, 0.5]], "relaxed_in": "r²SCAN", "starting_structure": "a measured one from the Crystallography Open Database"}, "ground_state": {"method": "r²SCAN", "program": "dft", "energy_above_hull_meV_per_atom": 0}, "notes_on_the_results": {"notes": ["By their coarse meshes of k-points, the list's energies can be several meV off.", "The magnetic order is undecided, since the lowest states are too close to rank with confidence. One of them has a net moment of 7.2 μB per formula unit, and the values are for another. Spins are opposed in half of the Gd–Gd pairs at 4.95 Å and in all at 7.00 Å. The spins form alternating (111) layers, 4.0 Å apart.", "This is the lowest state found from four collinear starts. The list's distances and energies, per Gd, are from rougher runs with fewer k-points, on the structure relaxed from parallel spins. With the full k-points, and relaxed only where that promised a gain, this state lies 2.5 meV per Gd below parallel spins. Relaxing this order promised next to no gain, so its structure is the one to which the parallel start relaxed. The order that is lowest in the list ends 2.4 meV per Gd above this one."]}}